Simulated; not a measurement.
{"formula": "Cs2KMgF6", "space_group": "Fm-3m", "property": "band gap", "method": {"name": "HSE06, without phonons or spin–orbit coupling", "program": "dft", "known_error": "We have no test on such magnets, and in our tests on 44 magnetic insulators of 3d metals HSE06 missed the measured gap by 0.7 eV on average."}, "notes": ["Whether the gap is direct is judged in the zone of the magnetic cell, which is twice as large as the crystal's primitive cell and folds its bands.", "The remaining notes are on the crystal's structure and ground state.", "r²SCAN can choose the wrong magnetic order, or give one to a crystal that really has none."], "caution": "The crystal's structure or ground state is in some doubt; see the notes after the results.", "values": {"band_gap_eV": 0.63, "gap_type": "indirect, but nearly direct", "least_direct_gap_eV": 0.64, "sizes_of_the_largest_moments_within_atomic_spheres_μB": {"F": 0.17}}, "structure": {"cell": {"a": 9.078}, "sites": [["Cs", "8c", 0.25, 0.25, 0.25], ["K", "4a", 0, 0, 0], ["Mg", "4b", 0.5, 0.5, 0.5], ["F", "24e", 0.2825, 0, 0]], "relaxed_in": "r²SCAN", "starting_structure": "a calculated one from the Alexandria database"}, "ground_state": {"method": "r²SCAN", "program": "dft", "energy_above_hull_meV_per_atom": 50, "band_gap_eV": 0.05, "magnetic_order": "antiferromagnetic", "kind_of_order_is_decided_in_this_method": false}, "notes_on_the_results": {"notes": ["The remaining notes are on the crystal's structure and ground state.", "The magnetic order is undecided, since the lowest states are too close to rank with confidence."]}, "run_times": {"this_property": ["HSE06 single point with band energies, 2 runs (20 atoms, 25 k-points, spin-polarised): 35 s (bands at 5 k-points) and 39 s (bands at 6 k-points) on 16 vCPUs (Intel Xeon)."]}}